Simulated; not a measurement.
{"molecule": "Ni(CO)3(N2)", "what": "The cross section and rate for the ionisation of tricarbonyl(dinitrogen)nickel by electrons, with its polarisability, in the gas", "formula": "C3N2NiO3", "ligands": {"CO": "carbonyl", "N2": "dinitrogen"}, "about": "Each species is calculated as one molecule in vacuum, in its lowest form found. Molecules are chosen to fill series, and some have never been made.", "series": ["The ions of M(CO)3(N2), in the gas", "The ions of Ni(CO)3L (L neutral), in the gas", "The ions of Ni(CO)ₙ(N2), in the gas"], "method": {"structure": "The lowest form found of the neutral, a singlet, from starts that the learned potential OrbMol-v2 proposed. It was relaxed in ωB97X-D3(BJ), in PySCF.", "cross_section": "The binary-encounter-Bethe (BEB) model of Kim and Rudd (Phys. Rev. A 50, 3954), a formula with no fitted constant, on the binding and kinetic energies of Hartree–Fock orbitals from PySCF 2.15.1. Those are in def2-TZVP. The level with the largest share (90%) of the orbital that ωB97X-D3(BJ)'s ion lacks is moved to ωB97M-V's vertical ionisation energy, as is any that lies above that, and the others keep Hartree–Fock's energies, which are often too deep. The rates depend strongly on those levels, so they're rougher than the peak. It's the total over all the ions that a collision gives, but leaves out excitation followed by autoionisation. Orbitals of like energies are listed together. Atoms beyond Ne have that basis uncontracted, and SBKJC core potentials, after Huo and Kim (Chem. Phys. Lett. 319, 576). Ionisation from those cores is left out.", "on_G₀W₀'s_levels": "The same sum, on ωB97X-D3(BJ)'s orbitals in that basis, with their binding energies from PySCF's G₀W₀ (density-fitted, by analytic continuation), and with no level moved. Each estimates a band of the photoelectron spectrum, without spin–orbit coupling, though beyond about 20 eV a real band often breaks up into satellites. Levels that DFT puts deeper than 40 eV only keep DFT's energies, and are marked so. A level's make-up is Löwdin's, in the free atoms' orbitals.", "dipole_and_polarisability": "ωB97M-V without its VV10 term, in PySCF, with all electrons in x2c-TZVPPall and diffuse functions. The polarisability is the electronic part alone, from the dipole in small static fields."}, "checks_against_measurements": ["On 1 measured peak cross section of a transition metal's compound, BEB on Hartree–Fock's levels is off by 0.30 Å² (2.0%), but that is too few to judge. BEB on G₀W₀'s levels is off by 9.7%.", "The rates, and the cross sections away from the peak, aren't checked.", "On 23 measured first photoelectron bands of transition metals' compounds (mostly closed shells), G₀W₀ is off by a mean of 0.25 eV (2.6%) and at most 0.7 eV, which passes the limit of 5% that was set beforehand. Their deeper levels aren't checked.", "On 16 measured polarisabilities (of hydrides, halides, three metallocenes and OsO4), ωB97M-V is off by a mean of 0.31 Å³ (3.6%), which passes the limit of 6% that was set beforehand, as do its trends. It had no case like this one, so this counts as unchecked."], "doubts": ["Some of these results are doubtful; see the notes after them."], "vertical_ionisation_energy_eV": {"ωB97M-V": 8.02, "PBE0-D3(BJ)": 8.2, "r²SCAN-D4": 8.78, "B2GP-PLYP-D3(BJ)": 10.24}, "Hartree–Fock_orbitals_[binding_eV,kinetic_eV,electrons]": [[9.9, 164.5, 4, "moved to the ionisation energy"], [10.6, 191.8, 2], [11.9, 204.0, 4], [17.1, 73.0, 4], [17.4, 54.8, 12], [17.7, 46.7, 4], [18.1, 59.6, 2], [18.8, 51.9, 2], [21.9, 70.7, 6], [22.8, 59.4, 2], [40.9, 69.8, 2], [41.1, 78.0, 6], [85.1, 125.6, 6], [131.0, 66.2, 2], [309.5, 436.2, 6], [427.5, 602.1, 4], [562.0, 794.4, 6]], "BEB_cross_section_Å²": {"10 eV": 0.248, "12 eV": 0.541, "15 eV": 1.09, "20 eV": 2.55, "30 eV": 6.57, "50 eV": 10.9, "70 eV": 12.7, "100 eV": 13.4, "200 eV": 12.2, "500 eV": 8.16, "1000 eV": 5.24}, "its_peak": {"eV": 108, "Å²": 13.4}, "BEB_rate_coefficient_for_Maxwellian_electrons_m³_per_s": {"kT = 2 eV": {"value": 3e-16, "with_the_methods'_highest_and_lowest_ionisation_energies": [1.1e-16, 3e-16]}, "kT = 3 eV": {"value": 1.8e-15, "with_the_methods'_highest_and_lowest_ionisation_energies": [1e-15, 1.8e-15]}, "kT = 5 eV": {"value": 1.1e-14, "with_the_methods'_highest_and_lowest_ionisation_energies": [8.3e-15, 1.1e-14]}, "kT = 10 eV": {"value": 6.6e-14, "with_the_methods'_highest_and_lowest_ionisation_energies": [5.7e-14, 6.6e-14]}}, "on_G₀W₀'s_levels": {"G₀W₀_levels_[binding_eV,kinetic_eV,electrons,make-up]": [[8.2, 168.9, 4, "64% Ni 3d"], [8.2, 191.8, 2, "75% Ni 3d"], [9.1, 203.7, 4, "87% Ni 3d"], [14.8, 78.0, 4, "32% C 2s, 25% C 2p"], [15.8, 65.1, 2, "33% N 2p"], [16.1, 55.2, 12, "64% O 2p, 28% C 2p"], [16.6, 53.8, 2, "27% O 2p"], [17.0, 47.6, 4, "92% N 2p"], [19.1, 70.8, 6, "49% O 2p"], [19.8, 57.5, 2, "37% N 2s, 36% N 2p"], [35.1, 78.9, 6, "55% O 2s"], [35.2, 71.8, 2, "61% N 2s, 26% N 2p"], [73.8, 125.5, 6, "99% Ni 3p", "DFT's"], [114.7, 66.1, 2, "97% Ni 3s", "DFT's"], [283.0, 435.4, 6, "99% C 1s", "DFT's"], [395.7, 601.2, 4, "100% N 1s", "DFT's"], [525.4, 793.7, 6, "100% O 1s", "DFT's"]], "BEB_cross_section_Å²": {"10 eV": 0.379, "12 eV": 0.883, "15 eV": 1.56, "20 eV": 3.9, "30 eV": 8.62, "50 eV": 13.4, "70 eV": 15.2, "100 eV": 15.9, "200 eV": 14.3, "500 eV": 9.42, "1000 eV": 6.02}, "its_peak": {"eV": 102, "Å²": 15.9}, "BEB_rate_coefficient_for_Maxwellian_electrons_m³_per_s": {"kT = 2 eV": 4.4e-16, "kT = 3 eV": 2.8e-15, "kT = 5 eV": 1.6e-14, "kT = 10 eV": 8.8e-14}, "agreement": "Its first level, at 8.16 eV, is 1% above ωB97M-V's vertical ionisation energy without its spin–orbit shift. Its peak is 18% above that on Hartree–Fock's levels, and its rate at kT = 3 eV is 50% above theirs."}, "in_ωB97M-V": {"dipole_moment_D": 1.23, "mean_polarisability_Å³": 13.0}, "atoms_in_ωB97X-D3(BJ)_Å": "Ni 0.000 0.000 0.000; C 0.405 -1.775 -0.049; O 0.718 -2.864 -0.106; C -0.053 0.725 -1.670; O -0.017 1.161 -2.717; C 1.133 0.916 1.093; O 1.891 1.469 1.731; N -1.829 0.163 0.773; N -2.832 0.251 1.198", "notes_on_the_results": {"doubts": ["The double hybrid lies 1.46 eV outside the other functionals' range for the vertical ionisation energy. Either side may be wrong, as where one determinant describes a species badly.", "In B2GP-PLYP-D3(BJ), Ni(CO)3(N2)⁺ at the neutral's structure slid away from the electronic state that it started in."]}, "run_times": ["ωB97X-D3(BJ) relaxations of a neutral species, with its vibrations, and its single points in four functionals and with spin–orbit coupling, and its ions at that structure, its Hartree–Fock orbitals and its dipole in small fields, in PySCF (9 atoms): 1,496 s on 8 vCPUs (AMD EPYC).", "ωB97X-D3(BJ) single points of a neutral and its cation, with the neutral's Hartree–Fock orbitals and G0W0 levels, in PySCF (9 atoms): 180 s on 8 vCPUs (AMD EPYC)."]}